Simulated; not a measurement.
{"formula": "Cs2Sn(NH2)6", "space_group": "P-3", "property": "point defect", "of": {"defect": "Cs vacancy"}, "method": {"name": "HSE06 supercell at one k-point, with the atoms held where r²SCAN+rVV10 left them after a search in PBEsol, and corrected for its size", "program": "VASP 6.6.1, with our DFT code for the band gap and the permittivities, and pydefect 0.10.1 for the correction", "known_error": "This sort of defect wasn't checked systematically, but donors' levels deeper than 0.1 eV were 0.3 eV from measured ones on average, and anion vacancies' 0.5 eV; it binds localised holes less deeply than our study in r²SCAN, by up to 2 eV in the widest gaps."}, "notes": ["Charges from +1 to −1 were calculated, in a supercell of 126 atoms whose images lie 11.9 Å apart. There, at one mean-value k-point, away from Γ, VASP relaxed five defect structures with PBEsol, and then, with r²SCAN+rVV10, the best at each charge that the defect held. A relaxation stops, often at its first step in the second functional, once it is predicted to gain under 4 meV more in the first or 8 meV in the second, and that gain is counted. One that runs out of steps may have up to 50 meV left. The size correction (after Kumagai and Oba) uses a static permittivity of 5.7 to 6.5 by axis.", "Only the nearest neighbours are listed, so longer bonds may be left out.", "The remaining notes are on the crystal's structure and ground state.", "The gap in r²SCAN+rVV10 is typically 20 to 30% too narrow, by our tests."], "caution": "Some of these results are doubtful; see the notes after them.", "structure": {"cell": {"a": 6.869, "c": 5.554}, "sites": [["Cs", "2d", "1/3", "2/3", 0.2402], ["Sn", "1a", 0, 0, 0], ["N", "6g", 0.1071, 0.3028, 0.7824], ["H", "6g", 0.0682, 0.2584, 0.6064], ["H", "6g", 0.1269, 0.7226, 0.7853]], "relaxed_in": "r²SCAN+rVV10", "starting_structure": "a calculated one from the Materials Project"}, "values": {"host_band_gap_eV": 4.25, "stable_charges": [0, -1], "further_charges_may_be_stable": true, "transition_levels": [{"charges": "0/-1", "above_valence_band_eV": 0.97, "below_conduction_band_eV": 3.27}]}, "ground_state": {"method": "r²SCAN+rVV10", "program": "our DFT code", "energy_above_hull_meV_per_atom": 0, "magnetic_order": "none"}, "notes_on_the_results": {"notes": ["VASP then ran HSE06 on two of the defect's structures and on the perfect cell, with the atoms held. Those are the states that were stable in r²SCAN or might become so, and the hybrid hasn't tested any other charge. The valence-band top is the perfect cell's highest level, moved by r²SCAN's step from its k-point to the true top, and the gap of 4.2 eV is HSE06's by our DFT code. These values leave out spin–orbit coupling, which narrows the ground state's gap by 0.03 eV.", "As the Fermi level rises through the gap, the defect's charge goes from 0 to −1. (0/−1) lies 0.97 eV above the valence-band top and 3.27 eV below the conduction-band bottom. No positive state was found to be stable in the gap (but no starting structure put a second hole into the first one's distortion).", "Counting from the valence-band top, the study from r²SCAN+rVV10's energies, in the same gap, has (0/−1) at 1.61 eV. That study's energy at a charge of 0 isn't plain r²SCAN's, whose self-interaction tends to spread a carrier. The trapped hole's energy is taken from its orbital, as calculated in the same structure without that carrier.", "At a charge of −1, its 15 nearest H (at first 2.95 to 3.45 Å away) move by up to 0.1 Å outwards and 0.4 Å inwards, and its 6 nearest N (at first 3.14 to 3.35 Å away) move about 0.05 Å outwards. At a charge of 0, with one unpaired electron and 93% of the atoms' spin on two N, one H atom nearby moves 1.7 Å towards the site, and then has 1 N at 1.02 Å, while one other H atom moves 1.7 Å.", "With self-interaction taken out, the study in r²SCAN traps a hole 1.61 eV from the valence-band top, at a charge of 0. Methods can differ by half an eV or more on such a carrier, even on one structure.", "HSE06 often makes so wide a gap too narrow, by a few tenths of an eV or, in the widest, by over 2 eV, so levels may lie further from one edge or both than is given, and one just inside the true gap may be missed."]}, "run_times": {"this_property": ["Our DFT code, r²SCAN single point (21 atoms, 4×4×4 k-mesh): 10 s on 4 vCPUs (AMD EPYC).", "Our DFT code, r²SCAN single point (21 atoms, 180 k-points): 7 s on 16 vCPUs (AMD EPYC).", "Our DFT code, r²SCAN single point with band energies (21 atoms, 4×4×4 k-mesh, bands at 62 k-points): 8 s on 16 vCPUs (AMD EPYC).", "Our DFT code, r²SCAN single point with band energies (21 atoms, 4×4×4 k-mesh, bands at 3 k-points): 8 s on 4 vCPUs (AMD EPYC).", "Our DFT code, HSE06 single point (21 atoms, 36 k-points): 24 s on 16 vCPUs (AMD EPYC).", "Our DFT code, r²SCAN single point with band energies (21 atoms, 96 k-points, bands at 4 k-points): 12 s on 4 vCPUs (Intel Xeon).", "Our DFT code, r²SCAN DFPT Γ-point phonons, permittivity and Born charges with their ground state (21 atoms, 4×4×4 k-mesh, further k-points of its own for the field's response): 22 s on 16 vCPUs (AMD EPYC).", "pydefect, finite-size charge corrections, 15 runs: 1 to 3 s each on 4 vCPUs (AMD EPYC), summing to 39 s.", "Its runs, timed or not, include those on the perfect crystal, and the semilocal search for the defect's structures."]}}